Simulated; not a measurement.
{"formula": "YNiIn", "space_group": "P-62m", "property": "plasma frequency and Fermi velocity", "method": {"name": "r²SCAN", "program": "The DFT code and BoltzTraP2 26.3.1", "known_error": "In our tests on 28 metals, its plasma frequencies missed the measured ones by 13% in the median and were mostly too high, most of all in the magnets Fe and FeSn, at 1.7 and 2.6 times the measured."}, "notes": ["BoltzTraP2 interpolated the bands from 260 irreducible k-points. The sums over the Fermi surface are at 300 K, without spin–orbit coupling. The plasma frequency is Drude's, unscreened. All electrons are taken to have one mean free path λ, which isn't calculated. Correlations that make electrons heavier are left out."], "caution": "The crystal's structure or ground state is in some doubt; see the notes after the results.", "values": {"plasma_frequency_eV": 3.71, "rms_fermi_velocity_1e5_m_per_s": 3.38, "resistivity_times_mean_free_path_1e-16_ohm_m2": 14.3, "lowest_plasma_frequency_eV": 3.1, "highest_plasma_frequency_eV": 4.7, "resistivity_times_mean_free_path_along_best_axis_1e-16_ohm_m2": 9.1, "resistivity_times_mean_free_path_along_worst_axis_1e-16_ohm_m2": 19.9}, "structure": {"cell": {"a": 7.43, "c": 3.767}, "sites": [["Y", "3f", 0.4112, 0, 0], ["Ni", "1a", 0, 0, 0], ["Ni", "2d", "1/3", "2/3", 0.5], ["In", "3g", 0.7468, 0, 0.5]], "relaxed_in": "r²SCAN", "starting_structure": "a calculated one from the Materials Project"}, "ground_state": {"method": "r²SCAN", "program": "dft", "energy_above_hull_meV_per_atom": 3, "magnetic_order": "none"}, "notes_on_the_results": {"notes": ["The plasma frequency is 3.10 eV in the ab plane and 4.70 along c, with a root mean square of 3.71.", "The resistivity times λ is 19.9 × 10⁻¹⁶ Ω m² in the ab plane and 9.10 along c, with a harmonic mean of 14.3.", "The remaining notes are on the crystal's structure and ground state.", "Learned potentials relaxed some other structures of this formula and put them higher, and DFT didn't calculate them, so one may still be lower."]}, "run_times": {"this_property": ["r²SCAN single point with band energies, 2 runs (9 atoms, 297 k-points): 25 s (bands at 108 k-points) and 26 s (bands at 56 k-points) on 4 vCPUs (AMD EPYC).", "r²SCAN single point with band energies, 3 runs (9 atoms, 297 k-points): from 14 s (bands at 260 k-points) to 29 s (bands at 320 k-points) on 16 vCPUs (AMD EPYC), summing to 60 s.", "BoltzTraP2, band interpolation and Boltzmann transport, 3 runs (9 atoms, 6 bands): from 4 s (56 irreducible k-points) to 6 s (260 irreducible k-points) on 4 vCPUs (AMD EPYC), summing to 15 s.", "Together these used 20 vCPU-minutes."]}}